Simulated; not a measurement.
{"formula": "GdMgAg2", "space_group": "Fm-3m", "property": "optical response and colour of a metal", "method": {"name": "r²SCAN", "program": "dft", "known_error": "In our tests on 21 metals, its reflectance near 633 nm missed the measured one by 4 percentage points in the median, but by 19 to 28 in copper, TiN and AuAl₂, and in an earlier test by 38 in VN."}, "notes": ["The spectrum is that of independent particles, without local fields or spin–orbit coupling. The free electrons' damping isn't calculated, but taken as 0.1 eV. The transitions between bands are smeared by 0.1 eV, and their lifetimes, which would smooth peaks and dips, are left out.", "A reflectance is a flat surface's at normal incidence, and the colour is that of its mirror reflection in daylight. They and ε are means over polarisations. The film is free-standing and has that mean ε, and the sunlight is AM1.5G. The sphere is far smaller than the wavelength, and a value for a range is a mean over photon energy. The dip is the lowest clear local minimum from 390 to 750 nm, and its place is only rough.", "The lowest plasmon is taken as the first energy at which ε₁ rises through zero with an ε₂ under 2, or under 5 if that zero is sharp. The strongest peak of energy loss can lie far higher. Over 8 eV ε₁ often grazes zero, so the plasmon can be many eV wide, and another zero could have counted. Its energy hasn't been tested against measurement.", "The remaining notes are on the crystal's structure and ground state.", "r²SCAN can choose the wrong magnetic order in a metal."], "caution": "The crystal's structure or ground state is in some doubt; see the notes after the results.", "structure": {"cell": {"a": 7.011}, "sites": [["Gd", "4a", 0, 0, 0], ["Mg", "4b", 0.5, 0.5, 0.5], ["Ag", "8c", 0.25, 0.25, 0.25]], "relaxed_in": "r²SCAN", "starting_structure": "a calculated one from the Materials Project"}, "values": {"unscreened_plasma_energy_of_free_electrons_eV": 4.81, "lowest_plasmon_eV": 11.35, "interband_onset_eV": null, "reflectance_percent": {"450 nm": 41, "550 nm": 54, "633 nm": 62, "650 nm": 63}, "permittivity_at_633_nm": {"ε1": -7.4, "ε2": 9.6}, "dip_in_reflectance": {"wavelength_nm": 390, "reflectance_percent": 33}, "interband_ε2": {"0.5 eV": 72, "0.75 eV": 34, "1 eV": 19, "1.25 eV": 15, "1.5 eV": 13, "2 eV": 8.8, "3 eV": 6.2, "5 eV": 7.1}, "plasmonic_quality_−ε1/ε2_at_633_nm": 0.77, "colour_CIELAB": {"L*": 79, "a*": 2, "b*": 15, "C*": 15}, "sunlight_absorbed_by_an_opaque_piece_percent": 36, "daylight_through_a_10_nm_film_percent": 45, "width_of_hyperbolic_range_eV": null, "absorption_of_a_small_sphere_in_water_um2_per_um3": {"400 to 700 nm": 33, "700 to 1350 nm": 6.5}, "mean_interband_ε2_from_800_to_2500_nm": 26}, "ground_state": {"method": "r²SCAN", "program": "dft", "energy_above_hull_meV_per_atom": 3, "magnetic_order": "antiferromagnetic", "kind_of_order_is_decided_in_this_method": false}, "notes_on_the_results": {"notes": ["The free electrons' plasma energy is 4.81 eV (5.1 along c, 4.7 at 21° from a and 4.7 at 21° from b). The mean ε₁ first rises through zero at 2.92 eV, but with an ε₂ of 5.8 that is too damped to count as a plasmon. The lowest zero that is sharp, or has little loss, is the plasmon at 11.35 eV.", "Up to 8 eV, the mean ε₂ of the transitions between bands has a local peak of 7.4 at 3.4 eV. It is already over 1 at 0.3 eV, the lowest energy that is looked at, so no onset is given. A clear window, in which it stays under 1 just above the plasmon, is looked for only where the plasmon lies under 5 eV.", "At 633 nm, depending on the polarisation, the reflectance runs from 60 to 66%, a contrast of 6 points.", "Between 0.5 and 5 eV, a small sphere of it in water absorbs with its most prominent peak at 2.76 eV, where its cross-section for each volume is 46 μm² per μm³ and ε is −1.9 + 5.8i for the polarisation that absorbs most. By 5 eV that cross-section has risen further, to 59. The sphere's plasmon needs ε₁ near −3.5 and a small ε₂.", "From 3.36 eV to 3.74 eV, ε₁ is negative for one polarisation and positive for another, and that is the widest of several such stretches. But to count as hyperbolic it has to be larger in size than ε₂ in both, and no such range is 0.05 eV wide. Within that stretch it comes nearest at 3.42 eV, where ε is −0.51 + 7.9i along c and 0.47 + 7.2i along b.", "r²SCAN puts the filled d bands of Ag too high, so any transitions from them begin too low, in a true metal by some tenths of an eV. These are the figures of the magnetic order that is given, and can change much with that order. The plasma energy and colour can be far off if the moments are false. Its magnetic order, with its orbitals, has less symmetry than the structure, and so adds to any difference between polarisations. Domains, or warmth, would average that part out. r²SCAN misplaces the f levels of Gd, so the transitions from or to them are unreliable.", "The order of its spins splits polarisations that the structure makes alike, so its contrast between polarisations and any hyperbolic range may owe something to that order, and aren't given as values.", "The remaining notes are on the crystal's structure and ground state.", "The magnetic order is undecided, since the lowest states are too close to rank with confidence.", "In its magnetic order, a distortion strains the crystal by up to 0.8%, which is averaged out in the structure that is given."]}, "run_times": {"this_property": ["r²SCAN single point with independent-particle optics (8 atoms, 1,372 k-points, 142 bands, k·p interpolation between the k-points, spin-polarised): 2.5 min on 16 vCPUs (Intel Xeon)."]}}